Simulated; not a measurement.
{"formula": "Ba2CaAlSi2", "space_group": "Ibam", "property": "electric field gradients and quadrupole couplings", "method": {"name": "r²SCAN", "program": "dft", "known_error": "In our tests on 74 crystals, none a known magnet or with a U, 83 quadrupole couplings lay typically 10% from the measured ones, but small ones can be far off, and in four salts with nearly degenerate d orbitals Fe's Mössbauer splittings were mostly 1.6 to 3 times too large."}, "notes": ["The gradients are for atoms at rest. Vzz is the tensor's principal value of largest size. A coupling is the size of eQVzz/h, for the isotope's tabulated quadrupole moment Q (Stone, IAEA, INDC(NDS)-0833, 2021).", "The gradients are those of the magnetic state, whose order, uneven filling of the orbitals or slight distortion can give a site a gradient or an asymmetry that the structure's symmetry forbids. Where it makes a site's atoms differ, the largest is given. An NQR line leaves out the hyperfine field of that order, which would split it."], "caution": "Some of these results are doubtful; see the notes after them.", "values": {"sites": {"Ba": {"Vzz_1e21_V_per_m2": -8.76, "asymmetry": 0.72, "isotope": "137Ba", "quadrupole_coupling_size_MHz": 50.0, "highest_NQR_line_MHz": 27.1}, "Ca": {"Vzz_1e21_V_per_m2": 3.2, "asymmetry": 0.05, "isotope": "43Ca", "quadrupole_coupling_size_MHz": 3.16, "highest_NQR_line_MHz": 0.676}, "Al": {"Vzz_1e21_V_per_m2": 0.43, "asymmetry": 0.76, "Vzz_axis": "along c", "isotope": "27Al", "quadrupole_coupling_size_MHz": 1.53, "highest_NQR_line_MHz": 0.421}, "Si": {"Vzz_1e21_V_per_m2": -3.2, "asymmetry": 0.38}}}, "structure": {"cell": {"a": 7.041, "b": 14.939, "c": 6.822}, "sites": [["Ba", "8j", 0.2173, 0.3229, 0], ["Ca", "4a", 0, 0, 0.25], ["Al", "4b", 0.5, 0, 0.25], ["Si", "8j", 0.2115, 0.59, 0]], "relaxed_in": "r²SCAN", "starting_structure": "a calculated one from the Alexandria database"}, "ground_state": {"method": "r²SCAN", "program": "dft", "energy_above_hull_meV_per_atom": 72, "magnetic_order": "ferromagnetic", "kind_of_order_is_decided_in_this_method": false}, "notes_on_the_results": {"notes": ["By Löwdin's projections, Al's p orbital along the axis of Vzz holds 0.61 electrons, and the two across it 0.68 each on average. These counts move charge from anions to cations, so they compare only between sites with like neighbours, and to about 0.03 electron. In our tests an imbalance of under 0.2 electron followed the gradient poorly.", "At Ba, Ca and Si, a coarser mesh of k-points may change the gradient by up to a quarter, or by 0.04 × 10²¹ V/m² where it is small.", "The remaining notes are on the crystal's structure and ground state.", "The magnetic order is undecided, since a rougher run with opposed spins, which are slight within the atomic spheres, ended near or below parallel spins and wasn't followed up. DFT often gives a metal weak moments that the real one lacks, so this one's may not be real."]}, "run_times": {"this_property": ["r²SCAN single point with electric field gradients, 2 runs (12 atoms, spin-polarised): 29 s (256 k-points) and 79 s (600 k-points) on 16 vCPUs (AMD EPYC).", "r²SCAN single point (12 atoms, 256 k-points, spin-polarised): 44 s on 16 vCPUs (AMD EPYC).", "Together these used 41 vCPU-minutes."]}}